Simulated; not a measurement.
{"series": "on AlN(10-10), with one NH₂ on each top Al and one H on each top N: first MCl₄ binds at N–H and loses Cl as HCl; then NH₃ replaces the grafted group's Cl with NH₂, releasing HCl (three times); and in this step the grafted group loses NH₂ as NH₃ to another N–H", "what_changes": "the central atom M", "about": "These values are gathered from the members' own records, and the series may have further members that aren't given here. A pair of members is compared in the methods that have both. The methods disagree on it if two put it in opposite orders, each by more than any stated margin, and it's otherwise too close to tell if one is within that margin. Signs are counted likewise. A percentage is null where the mean size is within the margin. Agreement between methods doesn't show that they're right.", "quantities": [{"quantity": "the barrier from the lowest earlier minimum on the surface to the saddle, in eV", "methods_and_checks": ["Plane-wave PAW DFT on slabs in VASP 6.6.1, with no zero-point terms. A learned potential proposed the structures, r²SCAN+rVV10 converged them, and any other method is a single point on those. This sort of step hasn't been checked against measurements. Where 17 of our saddles' energies from the gas were set against experiments, mostly for small molecules on silicon and metals, r²SCAN+rVV10 was off by 0.38 eV on average (70% of their mean size), and too low in 16. On the same structures the error was 0.30 eV (55%) in rev-vdW-DF2, 0.28 eV (51%) in RPBE. These checks, and any counts of repeated searches, are from calculations in our DFT code, another code. On our DFT code's structures for 81 cases, VASP's barriers and energies differed from that code's by a mean 0.016 eV in r²SCAN+rVV10 (1.4% of their mean size), by 0.009 eV or less in HSE06-D3(BJ) and RPBE (under 1%), and by 0.031 eV in rev-vdW-DF2 (3%). In the 38 quickest of 64 cases that were repeated whole, r²SCAN+rVV10's values differed by a median 0.013 eV (1%). But three of those searches ended with another path or site, and had values up to fourfold, or 1.5 eV, apart. RPBE has no dispersion term, so can put a state that dispersion binds, as it does a large adsorbed molecule, far too high. The methods' agreement is therefore also counted without it."], "members": [{"member": "Si", "note": "Its own record lists a doubt. Its saddle is very loose, or another motion's.", "r²SCAN+rVV10": 1.24, "HSE06-D3(BJ)": 1.23, "rev-vdW-DF2": 1.14, "RPBE": 1.13}, {"member": "Ti", "note": "Its own record lists a doubt. Its largest rise ends at a product far above its lowest.", "r²SCAN+rVV10": 0.37, "HSE06-D3(BJ)": 0.39, "rev-vdW-DF2": 0.39, "RPBE": 0.72}], "agreement": {"margin": 0.03, "all methods but RPBE": {"on_each_member's_sign": {"agree": 2, "disagree": 0}, "on_each_pair's_order": {"agree": 1, "disagree": 0}}, "all methods": {"on_each_member's_sign": {"agree": 2, "disagree": 0}, "on_each_pair's_order": {"agree": 1, "disagree": 0}}, "HSE06-D3(BJ) against r²SCAN+rVV10": {"on_each_member's_sign": {"agree": 2, "disagree": 0}, "on_each_pair's_order": {"agree": 1, "disagree": 0}, "mean_difference": 0.005, "mean_absolute_difference_as_percent_of_the_mean_size": 1.9, "mean_absolute_difference_in_changes_between_members_as_percent_of_their_mean_size": 3.4}, "rev-vdW-DF2 against r²SCAN+rVV10": {"on_each_member's_sign": {"agree": 2, "disagree": 0}, "on_each_pair's_order": {"agree": 1, "disagree": 0}, "mean_difference": -0.04, "mean_absolute_difference_as_percent_of_the_mean_size": 7.5, "mean_absolute_difference_in_changes_between_members_as_percent_of_their_mean_size": 13.8}, "RPBE against r²SCAN+rVV10": {"on_each_member's_sign": {"agree": 2, "disagree": 0}, "on_each_pair's_order": {"agree": 1, "disagree": 0}, "mean_difference": 0.12, "mean_absolute_difference_as_percent_of_the_mean_size": 28.6, "mean_absolute_difference_in_changes_between_members_as_percent_of_their_mean_size": 52.9}}}, {"quantity": "the largest rise on the whole way from the reactants to the products, any desorption included, in eV", "methods_and_checks": ["Plane-wave PAW DFT on slabs in VASP 6.6.1, with no zero-point terms. A learned potential proposed the structures, r²SCAN+rVV10 converged them, and any other method is a single point on those. This sort of step hasn't been checked against measurements. Where 17 of our saddles' energies from the gas were set against experiments, mostly for small molecules on silicon and metals, r²SCAN+rVV10 was off by 0.38 eV on average (70% of their mean size), and too low in 16. On the same structures the error was 0.30 eV (55%) in rev-vdW-DF2, 0.28 eV (51%) in RPBE. These checks, and any counts of repeated searches, are from calculations in our DFT code, another code. On our DFT code's structures for 81 cases, VASP's barriers and energies differed from that code's by a mean 0.016 eV in r²SCAN+rVV10 (1.4% of their mean size), by 0.009 eV or less in HSE06-D3(BJ) and RPBE (under 1%), and by 0.031 eV in rev-vdW-DF2 (3%). In the 38 quickest of 64 cases that were repeated whole, r²SCAN+rVV10's values differed by a median 0.013 eV (1%). But three of those searches ended with another path or site, and had values up to fourfold, or 1.5 eV, apart. RPBE has no dispersion term, so can put a state that dispersion binds, as it does a large adsorbed molecule, far too high. The methods' agreement is therefore also counted without it."], "members": [{"member": "Si", "note": "Its own record lists a doubt. Its saddle is very loose, or another motion's.", "r²SCAN+rVV10": 1.24, "HSE06-D3(BJ)": 1.23, "rev-vdW-DF2": 1.14, "RPBE": 1.13}, {"member": "Ti", "note": "Its own record lists a doubt. Its largest rise ends at a product far above its lowest.", "r²SCAN+rVV10": 0.89, "HSE06-D3(BJ)": 0.82, "rev-vdW-DF2": 0.75, "RPBE": 0.72}], "agreement": {"margin": 0.03, "all methods but RPBE": {"on_each_member's_sign": {"agree": 2, "disagree": 0}, "on_each_pair's_order": {"agree": 1, "disagree": 0}}, "all methods": {"on_each_member's_sign": {"agree": 2, "disagree": 0}, "on_each_pair's_order": {"agree": 1, "disagree": 0}}, "HSE06-D3(BJ) against r²SCAN+rVV10": {"on_each_member's_sign": {"agree": 2, "disagree": 0}, "on_each_pair's_order": {"agree": 1, "disagree": 0}, "mean_difference": -0.04, "mean_absolute_difference_as_percent_of_the_mean_size": 3.8, "mean_absolute_difference_in_changes_between_members_as_percent_of_their_mean_size": 17.1}, "rev-vdW-DF2 against r²SCAN+rVV10": {"on_each_member's_sign": {"agree": 2, "disagree": 0}, "on_each_pair's_order": {"agree": 1, "disagree": 0}, "mean_difference": -0.12, "mean_absolute_difference_as_percent_of_the_mean_size": 11.3, "mean_absolute_difference_in_changes_between_members_as_percent_of_their_mean_size": 11.4}, "RPBE against r²SCAN+rVV10": {"on_each_member's_sign": {"agree": 2, "disagree": 0}, "on_each_pair's_order": {"agree": 1, "disagree": 0}, "mean_difference": -0.14, "mean_absolute_difference_as_percent_of_the_mean_size": 13.1, "mean_absolute_difference_in_changes_between_members_as_percent_of_their_mean_size": 17.1}}}, {"quantity": "the reaction energy, in eV", "methods_and_checks": ["Plane-wave PAW DFT on slabs in VASP 6.6.1, with no zero-point terms. A learned potential proposed the structures, r²SCAN+rVV10 converged them, and any other method is a single point on those. This sort of step hasn't been checked against measurements. Where 17 of our saddles' energies from the gas were set against experiments, mostly for small molecules on silicon and metals, r²SCAN+rVV10 was off by 0.38 eV on average (70% of their mean size), and too low in 16. On the same structures the error was 0.30 eV (55%) in rev-vdW-DF2, 0.28 eV (51%) in RPBE. These checks, and any counts of repeated searches, are from calculations in our DFT code, another code. On our DFT code's structures for 81 cases, VASP's barriers and energies differed from that code's by a mean 0.016 eV in r²SCAN+rVV10 (1.4% of their mean size), by 0.009 eV or less in HSE06-D3(BJ) and RPBE (under 1%), and by 0.031 eV in rev-vdW-DF2 (3%). In the 38 quickest of 64 cases that were repeated whole, r²SCAN+rVV10's values differed by a median 0.013 eV (1%). But three of those searches ended with another path or site, and had values up to fourfold, or 1.5 eV, apart. RPBE has no dispersion term, so can put a state that dispersion binds, as it does a large adsorbed molecule, far too high. The methods' agreement is therefore also counted without it."], "members": [{"member": "Si", "note": "Its own record lists a doubt.", "r²SCAN+rVV10": 0.13, "HSE06-D3(BJ)": 0.07, "rev-vdW-DF2": 0.07, "RPBE": -0.44}, {"member": "Ti", "note": "Its own record lists a doubt. Its largest rise ends at a product far above its lowest.", "r²SCAN+rVV10": -0.2, "HSE06-D3(BJ)": -0.29, "rev-vdW-DF2": -0.17, "RPBE": -0.19}], "agreement": {"margin": 0.03, "all methods but RPBE": {"on_each_member's_sign": {"agree": 2, "disagree": 0}, "on_each_pair's_order": {"agree": 1, "disagree": 0}}, "all methods": {"on_each_member's_sign": {"agree": 1, "disagree": 1}, "on_each_pair's_order": {"agree": 0, "disagree": 1}}, "HSE06-D3(BJ) against r²SCAN+rVV10": {"on_each_member's_sign": {"agree": 2, "disagree": 0}, "on_each_pair's_order": {"agree": 1, "disagree": 0}, "mean_difference": -0.075, "mean_absolute_difference_as_percent_of_the_mean_size": 45.5, "mean_absolute_difference_in_changes_between_members_as_percent_of_their_mean_size": 9.1}, "rev-vdW-DF2 against r²SCAN+rVV10": {"on_each_member's_sign": {"agree": 2, "disagree": 0}, "on_each_pair's_order": {"agree": 1, "disagree": 0}, "mean_difference": -0.015, "mean_absolute_difference_as_percent_of_the_mean_size": 27.3, "mean_absolute_difference_in_changes_between_members_as_percent_of_their_mean_size": 27.3}, "RPBE against r²SCAN+rVV10": {"on_each_member's_sign": {"agree": 1, "disagree": 1}, "on_each_pair's_order": {"agree": 0, "disagree": 1}, "mean_difference": -0.28, "mean_absolute_difference_as_percent_of_the_mean_size": 175.8, "mean_absolute_difference_in_changes_between_members_as_percent_of_their_mean_size": 175.8}}}]}